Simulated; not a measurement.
{"step": "Sc(Me-amd)Cp2* → Sc(Me-amd)(Cp)* + (Cp)*", "covered_by": "Sc*, 21 in the cell, or 10.3 a nm²", "abbreviations": {"Me-amd": "N,N'-dimethylacetamidinate, C4H9N2", "Cp": "cyclopentadienyl, C5H5"}, "face": "Al₃Sc(111)", "about": "Part of a network of reactions for the thermal atomic layer deposition of Al3Sc on itself. The slab was cut from the crystal at rev-vdW-DF2's lattice (a = 4.094 Å), and is 7.3 Å thick, with its lowest 50% of atoms held and Al and Sc outermost. In rev-vdW-DF2 it had the lowest surface energy of 9 endings of 5 low-index faces that aren't polar, each in its smallest cell, at chemical potentials midway between those of the film's equilibria with its two neighbouring solids. In rev-vdW-DF2's tests of this slab with Cl, CO and an adatom, a finer k-mesh than the energies' moved an energy of adsorption by up to 0.03 eV (2.3%), a wider cell (where the site was the same) by 0.04 eV (2.8%), and more held layers by 0.11 eV (7.6%), where the percentages are of those energies' mean size.", "method": "Plane-wave PAW DFT in our DFT code. rev-vdW-DF2 made the structures and vibrations, from starts that learned potentials proposed, and r²SCAN+rVV10, optB88-vdW and RPBE are single points on those structures. optB88-vdW is close kin to rev-vdW-DF2, so their agreement shows little. RPBE has no dispersion, so it binds large fragments too weakly, to the slab and to each other. A star marks what is adsorbed. Energies are electronic, with no zero-point energy unless they say so. PET-MAD ran with D3 dispersion. The slab is Al84Sc28, with its lowest 56 atoms held, in a cell of 2.03 nm² by 30 Å, with a dipole correction. Its k-mesh is 2×2 shifted for structures and 2×2 shifted for energies, which are extrapolated from a Gaussian smearing of 0.2 eV. Each energy had a search for lower electronic states. rev-vdW-DF2's also tested for a magnet, and the other methods have spin only where it found one. But r²SCAN+rVV10, which favours magnets, was tried with spin on this layer in any case. In a bond or a structure the slab's atoms are marked (s) and the layer's (l), and z is from the slab's highest atom under the layer alone. Atoms count as bonded within 1.22 times the sum of their covalent radii plus 0.1 Å, and hollows of different stacking aren't told apart. Wavenumbers are with the slab held still, so by the reduced mass the stretch of a bond to one of its atoms is too low, by up to about half where that atom is much the lighter. The layer is held still too, so the stretch of a heavy atom's bond to one of its light atoms can be several times too low. The layer serves as the surface. Its atoms stay near their places in the lowest arrangement found in which all touch the slab, and none of the slab's moves by over about 1.8 Å. Each energy is taken against that layer alone. Whatever the equation names is added to the whole layer. Whether such a layer would form, or last at a process's temperature, isn't tested here. Each reactant and product is at its lowest found, in a cell of its own with the whole layer.", "the_layer_alone_in_rev-vdW-DF2": {"copies_by_their_bonds": {"Sc to 3 Al": 14, "Sc to 1 Sc": 7}, "contacts_of_bonding_length_between_copies": {"Sc–Sc": 63}}, "search": "The learned potential PET-MAD began 64 scans, and refined the lowest. DFT tried 2 of its lowest paths, and a lower one may exist. Moves between sites are taken to be faster than the step.", "known_errors": ["Against 15 barriers of small molecules on Ru, Rh, Ir and NiAl, derived from measurements (three are those of functionals that match molecular beams, one of them RPBE), the mean absolute error was 0.41 eV (46% of the mean size) in rev-vdW-DF2, 0.50 (55%) in r²SCAN+rVV10, 0.35 (39%) in optB88-vdW and 0.16 (18%) in RPBE. On average rev-vdW-DF2 put the 7 from the gas 0.56 eV (77%) too low, the 5 splittings on the surface 0.29 eV (31%) too low and the 3 recombinations 0.28 eV (22%) too high. In rev-vdW-DF2, 29 differences between them of over 0.2 eV (0.87 on average) were 58% off, and 86% had the right sign. So rev-vdW-DF2 missed our pass mark (0.2 eV and 25%, with differences under 50% off and 85% right in sign). RPBE met it. Trends between faces are barely tested. No measured case had a halogen, a precursor or a large ligand, or was on Mo or a silicide.", "In all 26 whole reactions that were checked against tabulated enthalpies (of metal halides, carbonyls and RuO₄), all four methods put the way from the gaseous precursor to the film too far uphill, by a mean 1.6 to 1.9 eV a molecule (47% to 57% of the mean size). Their spread doesn't show this error, and how it's shared among the steps is unknown.", "That check is of clean faces. Among spectators only two values were checked, water's binding among O on Ru and CO's barrier to burning among O on Rh (with 0.44 of a layer, against the measured 0.5), and the mean absolute error was 0.18 eV (20% of the mean size) in rev-vdW-DF2, 0.33 (37%) in r²SCAN+rVV10, 0.18 (21%) in optB88-vdW and 0.27 (30%) in RPBE. These are too few for a pass.", "A lower arrangement may exist. A fragment that is no step's reactant has seldom had such a start.", "Of 161 random states and tops on covered faces, a search twice as long from another seed found one lower by over 0.1 eV for 29 (18%), by 1.12 eV at most, and only a higher one for 25. It found one for 1 of the 2 that had none.", "In 14 random cases with no spin in the narrower cells, VASP's r²SCAN+rVV10 gave the saddles' heights over their two ends within 0.008 eV of this program's on average (1.0% of their mean size), and 0.04 eV at worst."], "outcome": "On the lowest proposed path DFT couldn't converge this step's saddle, so the barrier is only an estimate, which may be too high or too low. The top is no stationary point: DFT relaxed it with its reacting coordinates held where PET-MAD's path was highest, and with springs on any other bond within the adsorbate that was about to part. Its distances from the slab were held too, as a first relaxation slid away from that point or was otherwise unsound. ", "in_rev-vdW-DF2": {"apart": {"Sc(Me-amd)Cp2*": "Sc to 4 Sc; N to 1 Sc (×2); C to 3 Sc (×2); C to 1 Sc (×4); H to 1 Sc (×3); C to 2 Sc (×2)"}, "at_the_top": {"bonds_to_the_slab_Å": {"Sc1–Sc(l)": [3.39, 3.42, 3.56, 3.58], "N6–Sc(l)": [2.07], "C7–Sc(l)": [2.45, 2.55, 2.75], "C8–Sc(l)": [2.68], "N12–Sc(l)": [2.13], "C27–Sc(l)": [2.38], "C29–Sc(l)": [2.33, 2.47], "H30–Sc(l)": [2.16], "C31–Sc(l)": [2.42, 2.43, 2.49], "H32–Sc(l)": [2.04], "C33–Sc(l)": [2.3, 2.44], "H34–Sc(l)": [2.29], "C35–Sc(l)": [2.38]}, "own_bonds_Å": {"Sc1–N6": 2.2, "C2–N6": 1.47, "Sc1–C7": 2.74, "N6–C7": 1.49, "C7–C8": 1.52, "Sc1–N12": 2.2, "C7–N12": 1.48, "N12–C13": 1.44, "Sc1–C17": 2.48, "Sc1–C19": 2.47, "C17–C19": 1.42, "Sc1–C21": 2.47, "C19–C21": 1.42, "Sc1–C23": 2.5, "C21–C23": 1.42, "Sc1–C25": 2.49, "C17–C25": 1.42, "C23–C25": 1.42, "Sc1–C29": 2.67, "C27–C29": 1.46, "C29–C31": 1.53, "Sc1–H32": 2.23, "C31–H32": 1.22, "C31–C33": 1.53, "C27–C35": 1.4, "C33–C35": 1.46}, "bader_charge_e": "not given, as its basins were doubtful", "work_function_eV": {"the_layer_alone": 3.72, "with_it": 3.39}, "moment_of_the_cell_μB": 0.43, "wavenumbers_cm-1": "31 46 57 73 95 111 113 132 136 143 185 197 208 226 229 235 246 277 279 288 294 302 314 331 342 351 368 402 453 502 504 542 586 605 610 663 682 690 717 764 774 774 775 784 790 795 831 833 849 874 879 906 988 999 1005 1006 1009 1018 1040 1044 1045 1048 1049 1053 1071 1086 1103 1126 1129 1148 1216 1238 1245 1272 1308 1329 1357 1358 1363 1385 1394 1412 1416 1416 1423 1427 1427 1440 1452 1667 2569 2685 2732 2769 2829 2847 2889 2924 2933 2970 2994 3105 3120 3122 3127 3139 3146 3158"}}, "notes": ["On the clean face's lowest proposed path DFT found no saddle, as it only falls towards the products, so there is no top to compare.", "Sc(Me-amd)Cp2* is bound differently on the clean face (C to 1 Sc (×5)), so the two faces' values are of unlike states.", "Sc(Me-amd)Cp2* is taken as it lands from the gas, with no full bond from its Sc to the slab. A form with one may be much lower, and may be the one in which it lands on another face.", "Where a top lies below the reactants or the products, the barrier is only the rise to the higher of those."], "doubts": ["Some of these results are doubtful; see the notes after them."], "notes_on_the_results": {"doubts": ["Sc(Me-amd)Cp2* has a moment in r²SCAN+rVV10 that differs from rev-vdW-DF2's by over 2 μB, so that energy may include the slab's own magnetism.", "Sc(Me-amd)Cp2* had the program's warning on its electronic state: lower energy magnetic state.", "Sc(Me-amd)Cp2* has a ring that lies on the surface, and holds its Sc by only one carbon, so it's well on the way to splitting.", "In rev-vdW-DF2 2 of 5 starts of Sc(Me-amd)Cp2* didn't stay as they were. The lowest of those became ScH(cyclo[CCHCHCHCH])(Me-amd)(Cp)*, 1.56 eV below the given state, which may be short-lived.", "On PET-MAD 38 of 112 starts of Sc(Me-amd)Cp2* broke up, so it may split as it lands. Its state is only the lowest that stayed whole.", "The layer alone has a moment in r²SCAN+rVV10 that differs from rev-vdW-DF2's by over 2 μB, so that energy may include the slab's own magnetism."]}, "run_times": ["a search for a fragment's layers with the learned potential PET-MAD (147 atoms): 5,693 s on 16 vCPUs (Intel Xeon).", "anneals by molecular dynamics, and relaxations with a learned potential, and not DFT (133 atoms): 142 s on one shared H100.", "relaxations with a learned potential, and not DFT (133 atoms): 1 s on one shared H100.", "rev-vdW-DF2 relaxation of a slab in our DFT code, 5 runs (133 atoms): 239 to 1,219 s each on 16 vCPUs (AMD EPYC, Intel Xeon).", "rev-vdW-DF2 single point on a slab in our DFT code, with a search for lower electronic states, 4 runs (133 to 169 atoms): 47 to 1,557 s each on 16 vCPUs (AMD EPYC, Intel Xeon).", "a search for a fragment's poses with the learned potential PET-MAD (169 atoms): 4,027 s on 16 vCPUs (Intel Xeon).", "a search for a step's saddles with the learned potential PET-MAD (169 atoms): 10,836 s on 16 vCPUs (Intel Xeon).", "rev-vdW-DF2 search for a saddle and its ends in our DFT code, with the learned potential PET-MAD choosing the steps (169 atoms): 14,828 s on 16 vCPUs (Intel Xeon).", "r²SCAN+rVV10 single point on a slab in our DFT code, with a search for lower electronic states, 3 runs (133 to 169 atoms): 312 to 8,220 s each on 16 vCPUs (Intel Xeon).", "optB88-vdW single point on a slab in our DFT code, with a search for lower electronic states, 2 runs (133 to 169 atoms): 69 to 2,197 s each on 16 vCPUs (AMD EPYC, Intel Xeon).", "RPBE single point on a slab in our DFT code, with a search for lower electronic states, 2 runs (133 to 169 atoms): 69 to 2,281 s each on 16 vCPUs (AMD EPYC, Intel Xeon).", "rev-vdW-DF2 relaxation of a held top in our DFT code, with the learned potential PET-MAD choosing the steps (169 atoms): 1,449 s on 16 vCPUs (Intel Xeon).", "rev-vdW-DF2 force constants of an adsorbate by finite differences in our DFT code, 6 runs (169 atoms): 2,824 to 4,978 s each on 16 vCPUs (AMD EPYC, Intel Xeon)."]}